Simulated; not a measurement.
{"formula": "BaZrO3", "space_group": "Pm-3m", "property": "lattice thermal conductivity", "of": {"temperature_K": 300}, "method": {"name": "harmonic phonons by finite displacements in r²SCAN", "program": "Our DFT code for the forces and phonopy 4.13 for the interpolation, with our own scripts for the force constants and sums", "known_error": "In our tests of r²SCAN, 11 of 136 crystals with a measured structure had an imaginary mode, and in 7 crystals whose lowest mode was at 20i to 73i cm⁻¹, VASP's lay within 9 cm⁻¹ of it."}, "notes": ["The remaining notes are on the crystal's structure and ground state.", "The gap in r²SCAN is typically 20 to 30% too narrow, by our tests."], "caution": "Some of these results are doubtful; see the notes after them.", "values": {"conductivity_W_per_m_K": null}, "structure": {"cell": {"a": 4.205}, "sites": [["Ba", "1a", 0, 0, 0], ["Zr", "1b", 0.5, 0.5, 0.5], ["O", "3c", 0, 0.5, 0.5]], "relaxed_in": "r²SCAN", "starting_structure": "a calculated one from the Open Quantum Materials Database"}, "measured": ["The measured thermal conductivity of the lattice is 7.5 W/(m K), at 300 K, by the flash method, on a single crystal (Tachibana et al., Applied Physics Express, 2024).", "Defects scatter too, so a real sample's value tends to lie below a perfect crystal's."], "ground_state": {"method": "r²SCAN", "program": "our DFT code", "energy_above_hull_meV_per_atom": 0, "magnetic_order": "none"}, "notes_on_the_results": {"notes": ["No conductivity was calculated, since the Boltzmann equation needs every phonon to be real.", "There are imaginary modes at 1 of the 14 wavevectors that were calculated. The lowest calculated mode is 22i cm⁻¹ at R. It has 100% of its kinetic energy on O. O moves furthest. So the crystal would probably distort at 0 K, unless zero-point motion prevents it. Heat can make such a structure stable, which harmonic phonons can't show.", "The remaining notes are on the crystal's structure and ground state.", "The crystal's relaxation began in space group P4mm with 5 atoms in the primitive cell, and ended within 0.03 Å of the higher symmetry of space group Pm-3m."]}, "run_times": {"this_property": ["Our DFT code, r²SCAN single point, 25 runs: from 7 s (5 atoms, 128 k-points) to 29 s (20 atoms, 32 k-points) on 4 vCPUs (AMD EPYC), summing to 8.7 min.", "Our DFT code, r²SCAN single point, 14 runs (40 atoms, 16 k-points): 13 to 20 s each on 16 vCPUs (AMD EPYC), summing to 3.9 min.", "Our DFT code, r²SCAN DFPT permittivity and Born charges with their ground state (5 atoms, 128 k-points, 128-point k-mesh for the field's response in a reduced basis, 768-point k-mesh for the sum of the electric susceptibility): 73 s on 4 vCPUs (AMD EPYC).", "phonopy, phonon spectrum and thermal properties from given force constants (5 atoms): 2 s on 4 vCPUs (Intel Xeon).", "phonopy, phonon density of states from given force constants (5 atoms): 3 s on 4 vCPUs (Intel Xeon).", "Together these used 1.7 vCPU-hours."]}}